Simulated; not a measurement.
{"formula": "Lu2Au2Sn", "space_group": "P4_2/mnm", "property": "electric field gradients and quadrupole couplings", "method": {"name": "r²SCAN", "program": "dft", "known_error": "These runs use's own PAW data, which differ from the ground state's."}, "notes": ["The gradients are for atoms at rest. Vzz is the tensor's principal value of largest size. A coupling is the size of eQVzz/h, for the isotope's tabulated quadrupole moment Q (Stone, IAEA, INDC(NDS)-0833, 2021). A site's number counts its element's sites in the structure's order.", "Spin–orbit coupling is left out, which can move the gradients at and beside Lu, Au and Sn. In our tests it moved some heavy elements' by next to nothing, and Bi's in Bi₂Se₃ by over half."], "caution": "Some of these results are doubtful; see the notes after them.", "structure": {"cell": {"a": 7.76, "c": 7.316}, "sites": [["Lu", "4f", 0.1538, 0.1538, 0], ["Lu", "4g", 0.3154, 0.6846, 0], ["Au", "8j", 0.3712, 0.3712, 0.2182], ["Sn", "4d", 0, 0.5, 0.25]], "relaxed_in": "r²SCAN", "starting_structure": "a calculated one from the Open Quantum Materials Database"}, "values": {"sites": {"Lu1": {"Vzz_1e21_V_per_m2": 16.4, "asymmetry": 0.77, "isotope": "175Lu", "quadrupole_coupling_size_MHz": 1383, "highest_NQR_line_MHz": 277}, "Lu2": {"Vzz_1e21_V_per_m2": -17.2, "asymmetry": 0.92, "isotope": "175Lu", "quadrupole_coupling_size_MHz": 1455, "highest_NQR_line_MHz": 283}, "Au": {"Vzz_1e21_V_per_m2": 11.2, "asymmetry": 0.56, "Vzz_axis": "at right angles to c", "isotope": "197Au", "quadrupole_coupling_size_MHz": 148, "highest_NQR_line_MHz": 77.8}, "Sn": {"Vzz_1e21_V_per_m2": 4.57, "asymmetry": 0.0}}}, "ground_state": {"method": "r²SCAN", "program": "dft", "energy_above_hull_meV_per_atom": 38, "magnetic_order": "none"}, "notes_on_the_results": {"notes": ["By Löwdin's projections in the DFT code, Au's d orbitals hold 9.54 electrons, and dxy + dx²−y² − (dxz + dyz)/2 − dz² is −0.01, with z along the axis of Vzz. These counts move charge from anions to cations, so they compare only between sites with like neighbours, and to about 0.03 electron. A positive imbalance makes Vzz more positive, but uneven p orbitals, which aren't counted, often outweigh it.", "The gradient at Au is less sure than the known error says. Those of linear gold(I) were 11 to 38% too small, and those of square-planar gold(III) up to 1.9 mm/s off, most of all where the measured one is near zero.", "At Lu1, Lu2 and Sn, a coarser mesh of k-points may change the gradient by up to a quarter, or by 0.04 × 10²¹ V/m² where it is small.", "Where the asymmetry is near 1, Vzz's sign and axis say little.", "The remaining notes are on the crystal's structure and ground state.", "Learned potentials relaxed some other structures of this formula and put them higher, and DFT didn't calculate them, so one may still be lower."]}, "run_times": {"this_property": ["r²SCAN single point with electric field gradients (20 atoms, 384 k-points): 3.0 min on 4 vCPUs (Intel Xeon).", "r²SCAN single point with electric field gradients on a coarser k-mesh as a check (20 atoms, 200 k-points): 2.1 min on 4 vCPUs (Intel Xeon).", "r²SCAN single point (20 atoms, 200 k-points): 79 s on 16 vCPUs (Intel Xeon).", "Together these used 42 vCPU-minutes."]}}